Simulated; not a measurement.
{"formula": "ZnWO4", "space_group": "P2/c", "property": "relaxed structure and ground state", "method": {"name": "revPBE+D3", "program": "dft", "in_general": "The crystal is relaxed with density functional theory in a plane-wave PAW code, using revPBE+D3, with spin. That is revPBE, a GGA functional, with the D3(BJ) correction for dispersion forces. DFT starts from a learned potential's guess (PET-MAD or PET-OMat) where that lies near the starting structure, and from the starting structure too where the guess goes far. A few collinear magnetic orders are tried wherever a moment survives, and the relaxation keeps the starting symmetry unless such an order lowers it. All this is at 0 K, for perfectly ordered crystals, without zero-point energy, spin–orbit coupling or a Hubbard U."}, "values": {"volume_Å3_per_atom": 11.17, "density_g_per_cm3": 7.76, "formation_energy_eV_per_atom": -1.824, "band_gap_eV": 2.92, "least_direct_gap_eV": 2.95, "magnetic_order": "none"}, "structure": {"cell": {"a": 4.7, "b": 5.773, "c": 4.943, "beta": 90.63}, "sites": [["Zn", "2e", 0, 0.1811, 0.25], ["W", "2f", 0.5, 0.6821, 0.25], ["O", "4g", 0.2449, 0.124, 0.597], ["O", "4g", 0.2823, 0.395, 0.0627]], "relaxed_in": "revPBE+D3", "starting_structure": "a measured one from the Crystallography Open Database", "before_relaxation": {"space_group": "P2/c", "cell": {"a": 4.699, "b": 5.729, "c": 4.937, "beta": 90.61}, "sites": [["Zn", "2e", 0, 0.184, 0.25], ["W", "2f", 0.5, 0.6826, 0.25], ["O", "4g", 0.2435, 0.1223, 0.6004], ["O", "4g", 0.2831, 0.3949, 0.0637]]}}, "measured": ["Measured at 293 K: a = 4.699 Å, b = 5.729 Å, c = 4.937 Å and β = 90.61° (Acta Chemica Scandinavica, 1999; COD 1520641). The relaxed volume is 0.9% larger. In the measured cell, the relaxed fractional coordinates put every atom within 0.03 Å of its measured place."], "notes_on_the_results": {"notes": ["Relaxed ZnWO₄: space group P2/c, 12 atoms in the primitive cell, 11.17 Å³ per atom, 7.76 g/cm³", "Neighbours: Zn has 6 O (2 at 2.04, 2 at 2.08 and 2 at 2.24 Å) [ZnO₆ octahedron, angles 76 to 106°]. W has 6 O (2 at 1.80, 2 at 1.92 and 2 at 2.15 Å) [WO₆ octahedron, uneven bonds, angles 74 to 103°]. O1 has 1 W at 1.80 Å and 2 Zn at 2.08 and 2.24 Å. O2 has 2 W at 1.92 and 2.15 Å and 1 Zn at 2.04 Å. The shortest Zn–Zn distance is 3.24 Å, W–W 3.24 Å and Zn–W 3.48 Å.", "Formation energy: −1.824 eV per atom, from hcp Zn (space group P6_3/mmc), bcc W (space group Im-3m) and O₂ molecules.", "Magnetism: no moments survive from a start with parallel spins.", "Band gap (revPBE+D3): 2.92 eV, indirect, from a point near k = (0, 0.18, 0.28) to the zone-boundary point k = (0, 0.5, 0). The least direct gap is 2.95 eV, at the zone-boundary point k = (0, 0.5, 0). Here k is in the reciprocal axes of the conventional cell."]}, "run_times": {"this_calculation": ["revPBE+D3 single point, 2 runs (12 atoms): 8 s (300 k-points) and 9 s (72 k-points, spin-polarised) on 4 vCPUs (Intel Xeon).", "revPBE+D3 relaxation (12 atoms, 72 k-points, 8 steps): 21 s on 4 vCPUs (Intel Xeon).", "revPBE+D3 single point with band energies, 3 runs (12 atoms, 72 k-points): from 4 s (bands at 15 k-points) to 11 s (bands at 139 k-points) on 4 vCPUs (Intel Xeon), summing to 21 s.", "s-dftd3, D3 dispersion energies at several volumes (12 atoms): 1 s on 4 vCPUs (AMD EPYC).", "Together these used 4.0 vCPU-minutes."]}}